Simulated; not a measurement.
{"series": "The cleavage of L1₀ crystals on (1 1 0)", "what_changes": "the crystal", "about": "These values are gathered from the members' own records, and the series may have further members that aren't given here. A pair of members is compared in the methods that have both. The methods disagree on it if two put it in opposite orders, each by more than any stated margin, and it's otherwise too close to tell if one is within that margin. Signs are counted likewise. A percentage is null where the mean size is within the margin. Agreement between methods doesn't show that they're right.", "quantities": [{"quantity": "the lowest relaxed work of separation, in J/m²", "methods_and_checks": ["The work of separation is the energy to part the crystal at a cut, per unit area, and so is the sum of the two new faces' energies. The rigid one moves the two sides apart with no atom relaxed, and the traction is its slope with the opening. r²SCAN relaxed a member in VASP 6.6.1 (a patched build), and any other functional is a single point on its structures, strained to its own lattice but for HSE06 and r²SCAN+rVV10. The main method missed its check against published measurements, most of them taken from abstracts or at second hand: Griffith's toughness was off by 64% (1.3 MPa√m) at the median of 12 measured planes of metallic crystals, and too low in 9, as plastic flow adds to the real one, and the order was right in 60% of the pairs whose measurements differ by over 30%. The plane of lowest toughness was one that is seen to cleave most readily in 36 of 47 crystals."], "members": [{"member": "TiAl", "note": "From either of two starts, a single point for PBEsol's value kept under half the moments of the state that it repeats, so it may be another magnetic state's. From either of two starts, a single point for RPBE's value kept under half the moments of the state that it repeats, so it may be another magnetic state's. r²SCAN gave the host's atoms at the faces moments of up to 1.18 μB, though the crystal isn't a magnet. It tends to overstate metals' magnetism.", "r2SCAN": 4.13, "PBEsol": 4.4, "RPBE": 3.73, "r2SCAN+rVV10": 4.5}, {"member": "CuAu", "r2SCAN": 2.53, "PBEsol": 2.84, "RPBE": 1.731, "r2SCAN+rVV10": 3.2}], "agreement": {"margin": 0.03, "all methods": {"on_each_member's_sign": {"agree": 2, "disagree": 0}, "on_each_pair's_order": {"agree": 1, "disagree": 0}}, "PBEsol against r2SCAN": {"on_each_member's_sign": {"agree": 2, "disagree": 0}, "on_each_pair's_order": {"agree": 1, "disagree": 0}, "mean_difference": 0.29, "mean_absolute_difference_as_percent_of_the_mean_size": 8.7, "mean_absolute_difference_in_changes_between_members_as_percent_of_their_mean_size": 2.5}, "RPBE against r2SCAN": {"on_each_member's_sign": {"agree": 2, "disagree": 0}, "on_each_pair's_order": {"agree": 1, "disagree": 0}, "mean_difference": -0.599, "mean_absolute_difference_as_percent_of_the_mean_size": 18.0, "mean_absolute_difference_in_changes_between_members_as_percent_of_their_mean_size": 24.9}, "r2SCAN+rVV10 against r2SCAN": {"on_each_member's_sign": {"agree": 2, "disagree": 0}, "on_each_pair's_order": {"agree": 1, "disagree": 0}, "mean_difference": 0.52, "mean_absolute_difference_as_percent_of_the_mean_size": 15.6, "mean_absolute_difference_in_changes_between_members_as_percent_of_their_mean_size": 18.8}}}, {"quantity": "the rigid work of separation, in J/m²", "methods_and_checks": ["The work of separation is the energy to part the crystal at a cut, per unit area, and so is the sum of the two new faces' energies. The rigid one moves the two sides apart with no atom relaxed, and the traction is its slope with the opening. r²SCAN relaxed a member in VASP 6.6.1 (a patched build), and any other functional is a single point on its structures, strained to its own lattice but for HSE06 and r²SCAN+rVV10. The main method missed its check against published measurements, most of them taken from abstracts or at second hand: Griffith's toughness was off by 64% (1.3 MPa√m) at the median of 12 measured planes of metallic crystals, and too low in 9, as plastic flow adds to the real one, and the order was right in 60% of the pairs whose measurements differ by over 30%. The plane of lowest toughness was one that is seen to cleave most readily in 36 of 47 crystals."], "members": [{"member": "TiAl", "note": "From either of two starts, a single point for PBEsol's value kept under half the moments of the state that it repeats, so it may be another magnetic state's. From either of two starts, a single point for RPBE's value kept under half the moments of the state that it repeats, so it may be another magnetic state's. r²SCAN gave the host's atoms at the faces moments of up to 1.18 μB, though the crystal isn't a magnet. It tends to overstate metals' magnetism.", "r2SCAN": 4.22, "PBEsol": 4.49, "RPBE": 3.82, "r2SCAN+rVV10": 4.59}, {"member": "CuAu", "r2SCAN": 2.92, "PBEsol": 3.21, "RPBE": 2.02, "r2SCAN+rVV10": 3.57}], "agreement": {"margin": 0.03, "all methods": {"on_each_member's_sign": {"agree": 2, "disagree": 0}, "on_each_pair's_order": {"agree": 1, "disagree": 0}}, "PBEsol against r2SCAN": {"on_each_member's_sign": {"agree": 2, "disagree": 0}, "on_each_pair's_order": {"agree": 1, "disagree": 0}, "mean_difference": 0.28, "mean_absolute_difference_as_percent_of_the_mean_size": 7.8, "mean_absolute_difference_in_changes_between_members_as_percent_of_their_mean_size": 1.5}, "RPBE against r2SCAN": {"on_each_member's_sign": {"agree": 2, "disagree": 0}, "on_each_pair's_order": {"agree": 1, "disagree": 0}, "mean_difference": -0.65, "mean_absolute_difference_as_percent_of_the_mean_size": 18.2, "mean_absolute_difference_in_changes_between_members_as_percent_of_their_mean_size": 38.5}, "r2SCAN+rVV10 against r2SCAN": {"on_each_member's_sign": {"agree": 2, "disagree": 0}, "on_each_pair's_order": {"agree": 1, "disagree": 0}, "mean_difference": 0.51, "mean_absolute_difference_as_percent_of_the_mean_size": 14.3, "mean_absolute_difference_in_changes_between_members_as_percent_of_their_mean_size": 21.5}}}, {"quantity": "the peak of the rigid traction, in GPa", "methods_and_checks": ["The work of separation is the energy to part the crystal at a cut, per unit area, and so is the sum of the two new faces' energies. The rigid one moves the two sides apart with no atom relaxed, and the traction is its slope with the opening. r²SCAN relaxed a member in VASP 6.6.1 (a patched build), and any other functional is a single point on its structures, strained to its own lattice but for HSE06 and r²SCAN+rVV10. The main method missed its check against published measurements, most of them taken from abstracts or at second hand: Griffith's toughness was off by 64% (1.3 MPa√m) at the median of 12 measured planes of metallic crystals, and too low in 9, as plastic flow adds to the real one, and the order was right in 60% of the pairs whose measurements differ by over 30%. The plane of lowest toughness was one that is seen to cleave most readily in 36 of 47 crystals."], "members": [{"member": "TiAl", "note": "From either of two starts, a single point for PBEsol's value kept under half the moments of the state that it repeats, so it may be another magnetic state's. From either of two starts, a single point for RPBE's value kept under half the moments of the state that it repeats, so it may be another magnetic state's. r²SCAN gave the host's atoms at the faces moments of up to 1.18 μB, though the crystal isn't a magnet. It tends to overstate metals' magnetism.", "r2SCAN": 23.7, "PBEsol": 23.3, "RPBE": 20.6, "r2SCAN+rVV10": 24.4}, {"member": "CuAu", "r2SCAN": 17.2, "PBEsol": 19.5, "RPBE": 13.3, "r2SCAN+rVV10": 19.1}], "agreement": {"margin": 0.3, "all methods": {"on_each_member's_sign": {"agree": 2, "disagree": 0}, "on_each_pair's_order": {"agree": 1, "disagree": 0}}, "PBEsol against r2SCAN": {"on_each_member's_sign": {"agree": 2, "disagree": 0}, "on_each_pair's_order": {"agree": 1, "disagree": 0}, "mean_difference": 0.95, "mean_absolute_difference_as_percent_of_the_mean_size": 6.6, "mean_absolute_difference_in_changes_between_members_as_percent_of_their_mean_size": 41.5}, "RPBE against r2SCAN": {"on_each_member's_sign": {"agree": 2, "disagree": 0}, "on_each_pair's_order": {"agree": 1, "disagree": 0}, "mean_difference": -3.5, "mean_absolute_difference_as_percent_of_the_mean_size": 17.1, "mean_absolute_difference_in_changes_between_members_as_percent_of_their_mean_size": 12.3}, "r2SCAN+rVV10 against r2SCAN": {"on_each_member's_sign": {"agree": 2, "disagree": 0}, "on_each_pair's_order": {"agree": 1, "disagree": 0}, "mean_difference": 1.3, "mean_absolute_difference_as_percent_of_the_mean_size": 6.4, "mean_absolute_difference_in_changes_between_members_as_percent_of_their_mean_size": 18.5}}}, {"quantity": "Griffith's toughness at its least, in MPa√m", "methods_and_checks": ["The work of separation is the energy to part the crystal at a cut, per unit area, and so is the sum of the two new faces' energies. The rigid one moves the two sides apart with no atom relaxed, and the traction is its slope with the opening. r²SCAN relaxed a member in VASP 6.6.1 (a patched build), and any other functional is a single point on its structures, strained to its own lattice but for HSE06 and r²SCAN+rVV10. The main method missed its check against published measurements, most of them taken from abstracts or at second hand: Griffith's toughness was off by 64% (1.3 MPa√m) at the median of 12 measured planes of metallic crystals, and too low in 9, as plastic flow adds to the real one, and the order was right in 60% of the pairs whose measurements differ by over 30%. The plane of lowest toughness was one that is seen to cleave most readily in 36 of 47 crystals."], "members": [{"member": "TiAl", "note": "From either of two starts, a single point for PBEsol's value kept under half the moments of the state that it repeats, so it may be another magnetic state's. From either of two starts, a single point for RPBE's value kept under half the moments of the state that it repeats, so it may be another magnetic state's. r²SCAN gave the host's atoms at the faces moments of up to 1.18 μB, though the crystal isn't a magnet. It tends to overstate metals' magnetism.", "r2SCAN": 0.84}, {"member": "CuAu", "r2SCAN": 0.425}]}]}